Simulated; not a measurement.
{"material": "amorphous Ti₅₅Ta₄₅ oxide", "nominal_atomic_percent": {"O": 68.99, "Ta": 13.95, "Ti": 17.05}, "how_its_cells_were_made": "The learned potential PET-MAD-S 1.6 cooled 6 melts of about 100 atoms (starting temperature 3800 to 4300 K) at 84 to 95 K/ps, with its pressure corrected to DFT's, to 45% of their starting temperature, and then to 300 K in a few ps. VASP, in r²SCAN+rVV10 without spin, then relaxed each glass's atoms and volume at 0 K. Springs kept the hot anions from pairing. So fast a quench leaves more disorder than a real glass has, and the composition may really crystallise or unmix.", "cell": "Number 1 of 6. One cell's values scatter about the glass's.", "atoms_in_the_cell": {"O": 69, "Ta": 14, "Ti": 17}, "structure": {"method": "A learned potential's quench, last relaxed in r²SCAN+rVV10 by our DFT code.", "cubic_cell_side_angstrom": 10.681, "positions_angstrom": {"O": [[9.29, 0.0, 7.7], [2.76, 5.3, 6.39], [8.46, 7.68, 0.98], [0.21, 9.47, 6.3], [0.53, 1.95, 8.15], [1.49, 10.48, 8.72], [10.58, 5.94, 10.39], [7.4, 10.62, 0.64], [1.35, 7.12, 1.43], [8.75, 8.03, 9.08], [6.36, 0.89, 3.65], [0.45, 3.93, 6.67], [4.91, 0.35, 1.19], [1.44, 9.48, 2.31], [3.88, 8.45, 2.43], [6.09, 8.4, 10.56], [8.16, 2.03, 9.83], [4.49, 10.2, 8.5], [5.99, 6.6, 1.99], [7.68, 5.26, 0.38], [5.23, 2.92, 4.88], [6.46, 1.55, 7.25], [8.81, 2.55, 7.15], [5.16, 4.4, 7.7], [4.0, 2.74, 2.44], [2.2, 0.5, 6.15], [8.61, 3.2, 4.3], [1.87, 8.67, 4.67], [0.93, 6.52, 4.08], [9.57, 8.25, 3.79], [2.8, 8.51, 7.21], [3.5, 6.27, 3.46], [1.99, 4.49, 1.29], [3.71, 9.32, 10.59], [3.41, 0.08, 3.56], [2.57, 2.69, 9.97], [0.84, 6.64, 6.63], [1.89, 7.55, 9.35], [3.68, 2.6, 7.27], [9.1, 5.14, 8.58], [6.52, 7.99, 7.14], [7.45, 4.93, 6.38], [9.67, 5.37, 5.3], [4.83, 0.1, 5.83], [2.06, 0.42, 0.6], [9.37, 3.18, 1.72], [9.08, 7.7, 6.42], [6.67, 8.8, 3.21], [5.06, 1.8, 9.4], [0.51, 3.85, 3.73], [7.58, 9.98, 5.74], [2.56, 5.09, 9.06], [7.19, 10.16, 8.91], [5.11, 5.77, 5.43], [7.08, 6.72, 4.37], [3.76, 6.6, 0.29], [2.74, 3.83, 4.56], [1.17, 1.74, 2.61], [6.97, 2.52, 1.54], [4.75, 8.59, 4.87], [5.07, 4.49, 10.47], [10.5, 1.51, 0.19], [8.68, 5.68, 2.85], [4.36, 6.8, 8.13], [9.97, 9.76, 0.38], [10.47, 1.41, 5.17], [6.7, 6.27, 9.15], [9.49, 0.76, 2.49], [6.57, 4.26, 3.25]], "Ta": [[0.4, 0.66, 6.78], [4.15, 3.43, 9.23], [8.13, 7.55, 2.87], [1.13, 4.95, 5.27], [9.25, 4.32, 6.98], [2.18, 7.68, 2.97], [5.57, 6.39, 0.14], [8.06, 8.96, 7.33], [4.29, 4.08, 5.95], [5.49, 10.17, 10.26], [5.17, 7.11, 3.8], [1.82, 5.96, 10.64], [0.03, 7.89, 5.42], [2.21, 3.28, 2.7]], "Ti": [[8.86, 6.29, 9.98], [5.92, 6.25, 7.5], [6.19, 10.08, 4.61], [2.76, 9.24, 8.88], [7.9, 4.2, 1.82], [8.51, 1.56, 0.89], [4.79, 1.07, 7.42], [2.54, 6.7, 7.73], [1.25, 1.45, 9.77], [3.18, 10.01, 5.15], [3.35, 10.2, 1.7], [8.0, 1.29, 8.22], [8.38, 9.22, 10.56], [7.87, 4.94, 4.56], [0.4, 0.11, 1.54], [5.73, 2.5, 3.08], [10.01, 2.29, 3.59]]}}, "density": {"method": "The volume that VASP's r²SCAN+rVV10 gave after the learned potential's quench.", "known_error": "It was 4% from the measured density (root mean square) in 45 oxide glasses and dense films.", "g_per_cm3": 6.07}, "thermal_conductivity": {"method": "Calculated by the harmonic theory of Allen and Feldman, in r²SCAN+rVV10 without spin, by our plane-wave PAW DFT code. That relaxed the cell's atoms again at its volume, to 0.003 eV/Å, and found its force constants by perturbation theory, at 500 eV and Γ. They were interpolated to 4×4×4 wavevectors, with the long-ranged forces of the Born charges. A mode's diffusivity sums its couplings to the others by the heat flux, and we gave that sum's delta function a Gaussian's standard deviation of 1.2 meV, which is four spacings of the lower half of the modes. The modes have Bose–Einstein statistics, and the structure is frozen at every temperature. Anharmonicity, the long free paths of sound waves, any electrons' heat and a film's interfaces are left out.", "known_error": "It usually reads low, and it failed its check on films. For about 55 bulk oxide glasses at room temperature, it gave a median 0.8 of the measured value, and 0.65 to 1.1 for eight in ten. About a quarter of those were measured as diffusivities, which we multiplied by our own heat capacities. For 19 oxide and nitride films the median was 0.8 too, but that range was 0.5 to 1.6, and it predicted the changes between one laboratory's films no better than assuming none. In–Zn and In–Ga–Zn oxides read 0.45 to 0.75, and no oxide of Hf or Zr could be checked. Other temperatures are nearly unchecked, and the cold values can be much lower still, as Si₃N₄'s was at 100 K.", "at_300_k_w_per_m_k": 0.862, "along_x_y_and_z_at_300_k_w_per_m_k": [0.827, 0.858, 0.901], "by_temperature_w_per_m_k": {"100 K": 0.396, "150 K": 0.565, "200 K": 0.694, "250 K": 0.791, "300 K": 0.862, "400 K": 0.955, "500 K": 1.01, "600 K": 1.04}}, "dielectric_response": {"method": "Perturbation theory in r²SCAN+rVV10 by our DFT code, on a shifted 2×2×2 mesh, with the ions' part from the harmonic modes at Γ. One soft mode can dominate that part in a cell.", "known_error": "These weren't themselves checked against measurements. In 356 oxide cells both constants were a median 2% above those of a method in VASP, whose static constant erred by about 25% against measured oxides. That one was 1.6 to 1.8 times too high for five of nine films with much La or Zr, and only 0.4 to 0.6 of the four highest measured constants, those of Nb₂O₅, SrTa₂O₆, LaLuO₃ and a bismuth borate.", "electronic_dielectric_constant": 5.09, "static_dielectric_constant": 26.7, "mean_born_charges_e": {"O": -2.62, "Ta": 6.42, "Ti": 5.34}}, "run_times": ["r²SCAN+rVV10 relaxation, perturbation theory with a field and Allen–Feldman sums in our DFT code (100 atoms): 624 s on 16 vCPUs (AMD EPYC)."]}